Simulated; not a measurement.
{"formula": "InAs", "space_group": "F-43m", "property": "the elastic constants, and the bulk, shear and Young's moduli, in a hybrid", "method": {"name": "small strains in a hybrid, starting from the crystal as relaxed in r²SCAN0", "program": "dft", "run_in": "r²SCAN0", "as_run": ["The DFT code strained the relaxed crystal in r²SCAN0. Its stresses aren't corrected for its coarse k-mesh, since r²SCAN's gap is so narrow that a strain may close it."], "in_general": "The crystal is strained slightly along each independent direction, in the hybrid that relaxed it and its own magnetic order. Each cell's atoms are relaxed on a coarse k-mesh, and r²SCAN's change of stress on a fine one corrects for that, except in a magnetic or correlated insulator, or where a strain nearly closes r²SCAN's gap. The moduli are Hill's means at 0 K. The DFT code relaxes the crystal and each strained cell's atoms, and gives the stresses. Our own scripts combine them and fit the constants."}, "caution": "Some of these results are doubtful; see the notes after them.", "structure": {"cell": {"a": 6.067}, "sites": [["In", "4a", 0, 0, 0], ["As", "4c", 0.25, 0.25, 0.25]], "relaxed_in": "r²SCAN0", "starting_structure": "a measured one from the Crystallography Open Database"}, "values": {"bulk_modulus_in_GPa": 64, "shear_modulus_in_GPa": 33, "Young's_modulus_in_GPa": 84}, "notes_on_the_results": {"notes": ["The DFT code strained the relaxed crystal in r²SCAN0. Its stresses aren't corrected for its coarse k-mesh, since r²SCAN's gap is so narrow that a strain may close it.", "Elastic constants in GPa (atoms relaxed under strains of about 1%): C₁₁ = 93.2, C₁₂ = 50.1, C₄₄ = 43.0.", "A polycrystal, by Hill's mean: bulk modulus 64.4 GPa, shear modulus 32.6 GPa, Young's modulus 83.7 GPa, Poisson's ratio 0.28."]}, "run_times": {"this_calculation": ["r²SCAN0 relaxation in a fixed cell for the elastic constants, 3 runs (2 atoms, 5×5×5 k-mesh): from 11 s (1 step) to 44 s (4 steps) on 16 vCPUs, summing to 78 s."]}}